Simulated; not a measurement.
{"formula": "Lu2O3", "space_group": "Ia-3", "property": "Raman spectrum", "method": {"name": "harmonic modes at Γ, from force constants, Born charges and Raman tensors by perturbation theory in r²SCAN, with Placzek's formula for a powder's areas at 532 nm and 300 K, off resonance", "program": "The DFT code, with our own scripts for the modes, their symmetries and their areas", "known_error": "In our tests on 40 insulators, half of 110 measured Raman lines were met within 1.4%, and nine in ten within 7%; the line of largest area was the one that is measured strongest in 8 of 10 crystals (whose spectra we took from memory), and no efficiency was set against a measured one."}, "notes": ["Strongest means of largest area. Widths aren't calculated, and a narrow line may stand taller.", "The remaining notes are on the crystal's structure and ground state.", "The gap in r²SCAN is typically 20 to 30% too narrow, by our tests."], "caution": "The crystal's structure or ground state is in some doubt; see the notes after the results.", "structure": {"cell": {"a": 10.358}, "sites": [["Lu", "8a", 0, 0, 0], ["Lu", "24d", 0.2831, 0, 0.25], ["O", "48e", 0.0975, 0.1417, 0.6298]], "relaxed_in": "r²SCAN", "starting_structure": "a calculated one from the Materials Project"}, "values": {"lines_allowed_by_symmetry": 22, "strongest_line_cm-1": 393, "strongest_line_percent_of_area": 64, "strongest_line_efficiency_1e-9_per_cm_per_sr": 95, "total_efficiency_1e-9_per_cm_per_sr": 150, "lines": [{"frequency_cm-1": 97, "symmetry": "Tg", "area_percent_of_strongest": 5, "kinetic_energy_and_motion": "Lu 96%"}, {"frequency_cm-1": 116, "symmetry": "Ag", "area_percent_of_strongest": 5, "kinetic_energy_and_motion": "Lu 95%"}, {"frequency_cm-1": 343, "symmetry": "Eg", "area_percent_of_strongest": 7, "kinetic_energy_and_motion": "O 99%; stretches Lu–O"}, {"frequency_cm-1": 393, "symmetry": "Tg", "area_percent_of_strongest": 100, "kinetic_energy_and_motion": "O 96%; stretches Lu–O"}, {"frequency_cm-1": 401, "symmetry": "Eg", "area_percent_of_strongest": 8, "kinetic_energy_and_motion": "O 97%; stretches Lu–O"}, {"frequency_cm-1": 447, "symmetry": "Ag", "area_percent_of_strongest": 2, "kinetic_energy_and_motion": "O 98%; stretches Lu–O"}, {"frequency_cm-1": 495, "symmetry": "Tg", "area_percent_of_strongest": 11, "kinetic_energy_and_motion": "O 100%; stretches Lu–O"}, {"frequency_cm-1": 615, "symmetry": "Tg", "area_percent_of_strongest": 11, "kinetic_energy_and_motion": "O 98%; stretches Lu–O"}], "other_lines_cm-1": [101, 134, 145, 174, 179, 324, 334, 364], "optical_modes_by_where_symmetry_allows_them": {"Raman": "4Ag + 4Eg + 14Tg", "infrared": "16Tu", "neither Raman nor infrared": "5Au + 5Eu"}, "mean_electronic_permittivity": 3.87}, "measured": ["The measured highest Raman-active phonon that isn't an LO mode is 612 cm⁻¹, by Raman scattering (quoted by Abrashev et al., Journal of Applied Physics, 2014).", "A measured frequency includes anharmonicity, which a harmonic one leaves out, and a mode that the measurement doesn't see can lie higher.", "Measured: electronic permittivity 4."], "ground_state": {"method": "r²SCAN", "program": "dft", "energy_above_hull_meV_per_atom": 0, "magnetic_order": "none"}, "notes_on_the_results": {"notes": ["Of the 22 lines, 8 are described in full, and 6 of the highest aren't listed at all. What is described has about 95% of the area, and takes in every line that has 3% of the strongest one's area or more.", "A separate calculation of its harmonic spectrum, by frozen waves, found no imaginary mode at its own wavevectors.", "The remaining notes are on the crystal's structure and ground state.", "Learned potentials relaxed some other structures of this formula and put them higher, and DFT didn't calculate them, so one may still be lower."]}, "run_times": {"this_property": ["r²SCAN DFPT Γ-point phonons, permittivity and Born charges with their ground state (40 atoms, 3×3×3 k-mesh): 38 min on 16 vCPUs (Intel Xeon).", "r²SCAN DFPT Raman tensors and χ⁽²⁾ with their ground state (40 atoms, 2×2×2 k-mesh, 4×4×4 k-mesh for the field's response in a reduced basis): 26 min on 32 vCPUs (AMD EPYC).", "Together these used 24 vCPU-hours."]}}